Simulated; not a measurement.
{"formula": "SrSn2Sb2", "space_group": "R-3m", "property": "band gap", "method": {"name": "HSE06, without phonons or spin–orbit coupling, but for the values that name the coupling", "program": "dft", "known_error": "In our tests HSE06 closed several narrow gaps, of up to 0.3 eV, and an optical one of 0.75 eV. A zero can also be false where the real crystal has a lower symmetry."}, "caution": "The crystal's structure or ground state is in some doubt; see the notes after the results.", "structure": {"cell": {"a": 4.479, "c": 27.731}, "sites": [["Sr", "3a", 0, 0, 0], ["Sn", "6c", 0, 0, 0.2047], ["Sb", "6c", 0, 0, 0.4097]], "relaxed_in": "r²SCAN+rVV10", "starting_structure": "a calculated one from the Alexandria database"}, "values": {"band_gap_eV": 0.0, "band_gap_with_spin_orbit_eV": 0.0}, "ground_state": {"method": "r²SCAN+rVV10", "program": "dft", "energy_above_hull_meV_per_atom": 0, "band_gap_eV": 0.0, "band_gap_with_spin_orbit_eV": 0.0, "magnetic_order": "none"}, "notes_on_the_results": {"notes": ["The valence and conduction bands overlap, by at least 0.12 eV.", "When HSE06 is made self-consistent with spin–orbit coupling, any gap is still under 0.05 eV.", "The remaining notes are on the crystal's structure and ground state.", "The ground state's bands, in r²SCAN+rVV10, touch or overlap only slightly, and that functional can close a real gap."]}, "run_times": {"this_property": ["HSE06 single point with band energies (5 atoms, 100 k-points, bands at 4 k-points): 15 s on 16 vCPUs (AMD EPYC).", "HSE06+SOC single point with band energies (5 atoms, 100 k-points, bands at 1 k-point): 73 s on 16 vCPUs (AMD EPYC).", "Together these used 23 vCPU-minutes."]}}